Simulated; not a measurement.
{"formula": "Ca3Al2Si3O12", "space_group": "Ia-3d", "property": "relaxed structure and ground state", "method": {"name": "LDA", "program": "dft", "in_general": "The crystal is relaxed with density functional theory in a plane-wave PAW code, using LDA, the local density approximation, with spin. DFT starts from a learned potential's guess (PET-MAD or PET-OMat) where that lies near the starting structure, and from the starting structure too where the guess goes far. A few collinear magnetic orders are tried wherever a moment survives, and the relaxation keeps the starting symmetry unless such an order lowers it. All this is at 0 K, for perfectly ordered crystals, without zero-point energy, spin–orbit coupling, a Hubbard U or long-range dispersion forces.", "caveats": ["Its PAW files were made for PBE, and in tests two programs' LDA formation energies typically differed by 0.01 eV per atom, and by 0.02 in oxides."]}, "structure": {"cell": {"a": 11.713}, "sites": [["Ca", "24c", 0.125, 0, 0.25], ["Al", "16a", 0, 0, 0], ["Si", "24d", 0.375, 0, 0.25], ["O", "96h", 0.0377, 0.0465, 0.6509]], "relaxed_in": "LDA", "starting_structure": "a measured one from the Crystallography Open Database", "before_relaxation": {"space_group": "Ia-3d", "cell": {"a": 11.847}, "sites": [["Ca", "24c", 0.125, 0, 0.25], ["Al", "16a", 0, 0, 0], ["Si", "24d", 0.375, 0, 0.25], ["O", "96h", 0.0382, 0.0453, 0.6514]]}}, "values": {"volume_Å3_per_atom": 10.04, "density_g_per_cm3": 3.72, "formation_energy_eV_per_atom": -3.438, "band_gap_eV": 5.3, "least_direct_gap_eV": 5.3, "magnetic_order": "none"}, "measured": ["Measured at 293 K: a = 11.847 Å (Geiger and Armbruster, American Mineralogist 82, 740, 1997; COD 9001868). The relaxed volume is 3.4% smaller. In the measured cell, the relaxed fractional coordinates put every atom within 0.02 Å of its measured place."], "notes_on_the_results": {"notes": ["Relaxed Ca₃Al₂Si₃O₁₂: space group Ia-3d, 80 atoms in the primitive cell, 10.04 Å³ per atom, 3.72 g/cm³", "Neighbours: Ca has 8 O (4 at 2.30 and 4 at 2.44 Å). Al has 6 O at 1.90 Å [AlO₆ octahedron]. Si has 4 O at 1.64 Å [SiO₄ tetrahedron, angles 103 to 113°]. O has 1 Si at 1.64 Å, 1 Al at 1.90 Å (Si–O–Al 135°) and 2 Ca at 2.30 and 2.44 Å. The shortest Ca–Si distance is 2.93 Å, Ca–Al 3.27 Å, Al–Si 3.27 Å, Ca–Ca 3.59 Å and Si–Si 3.59 Å.", "Formation energy: −3.438 eV per atom, from fcc Ca (space group Fm-3m), fcc Al (space group Fm-3m), Si (space group Fd-3m) and O₂ molecules.", "Magnetism: no moments survive from a start with parallel spins.", "Band gap (LDA): 5.30 eV, direct, at Γ."]}, "run_times": {"this_calculation": ["The learned potential PET-MAD, first guess at the structure, which DFT may not use (80 atoms): 11 s on 4 vCPUs (Intel Xeon).", "LDA single point, 2 runs (80 atoms): 10 s (3×3×3 k-mesh, spin-polarised) and 11 s (4×4×4 k-mesh) on 16 vCPUs (AMD EPYC).", "LDA relaxation (80 atoms, 3×3×3 k-mesh, 5 steps): 18 s on 16 vCPUs (Intel Xeon).", "LDA single point with band energies, 2 runs (80 atoms, 3×3×3 k-mesh, bands at 8 k-points): 9 to 12 s each on 16 vCPUs (AMD EPYC).", "LDA single point with band energies (80 atoms, 3×3×3 k-mesh, bands at 2 k-points): 20 s on 4 vCPUs (Intel Xeon).", "Together these used 18 vCPU-minutes."]}}